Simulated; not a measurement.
{"fragment": "SiH3N(CH3)2", "formula": "SiC2H9N", "face": "IrSi(011)", "about": "Part of a network of reactions for the thermal atomic layer deposition of IrSi on itself. The slab was cut from the crystal at rev-vdW-DF2's lattice (a = 5.556, b = 3.295, c = 6.265 Å), and is 7.4 Å thick, with its lowest 50% of atoms held and Si outermost. In rev-vdW-DF2 it had the lowest surface energy, by only 1 to 3%, of 38 endings of 9 low-index faces that aren't polar, each in its smallest cell, at chemical potentials midway between those of the film's equilibria with its two neighbouring solids. In rev-vdW-DF2's tests of this slab with Cl, CO and an adatom, a finer k-mesh than the energies' moved an energy of adsorption by up to 0.03 eV (1.6%), and more held layers by 0.07 eV (4.1%), where the percentages are of those energies' mean size.", "method": "Plane-wave PAW DFT. rev-vdW-DF2 made the structures and vibrations, from starts that learned potentials proposed, and r²SCAN+rVV10, optB88-vdW and RPBE are single points on those structures. optB88-vdW is close kin to rev-vdW-DF2, so their agreement shows little, and RPBE has no dispersion, so it binds large fragments too weakly. A star marks what is adsorbed. Each fragment is alone in its cell on a clean face, where a film that grows is crowded and rough. Energies are electronic, with no zero-point energy unless they say so. The slab is Ir48Si48, with its lowest 48 atoms held, in a cell of 1.57 nm² by 25 Å, with a dipole correction. Its k-mesh is 2×2 shifted for structures and 2×2 shifted for energies, which are extrapolated from a Gaussian smearing of 0.2 eV. Each energy had a search for lower electronic states. rev-vdW-DF2's also tested for a magnet, and the other methods have spin only where it found one. Free molecules and solids were relaxed in rev-vdW-DF2 too, in cells and meshes of their own, and each method has one cutoff for them and the slab. Atoms count as bonded within 1.22 times the sum of their covalent radii plus 0.1 Å, and hollows of different stacking aren't told apart. Wavenumbers are with the slab held still, so by the reduced mass the stretch of a bond to one of its atoms is too low, by up to about half where that atom is much the lighter.", "search": "The learned potential PET-MAD relaxed 112 starts, which were made by bringing the free molecule down onto the face, so a form that lies behind a barrier isn't among them. It then tried 64 changes to the lowest. Another learned potential relaxed 144 more starts. DFT relaxed 5 of the proposed structures.", "known_errors": ["Against 9 binding energies of H, O and small molecules on Ru, Rh and Ir, derived from measurements, the mean absolute error was 0.33 eV (29% of the mean size) in rev-vdW-DF2, 0.49 (43%) in r²SCAN+rVV10, 0.33 (29%) in optB88-vdW and 0.29 (25%) in RPBE. In rev-vdW-DF2, all of them were too strong. RPBE's error is mostly that of NH₃ and two alkanes, which it binds too weakly or not at all. In rev-vdW-DF2, 7 differences between them of over 0.2 eV (0.61 on average) were 25% off, and 100% had the right sign. So rev-vdW-DF2 missed our pass mark (0.2 eV and 25%, with differences under 50% off and 85% right in sign). Trends between faces are barely tested. No measured case had a halogen, a precursor or a large ligand, or was on Mo or a compound.", "A random 75 early fragments were searched again, about three times as hard and from another seed. In rev-vdW-DF2 that found a state over 0.1 eV lower (3% of a mean formation energy) in 6 of them, by at most 0.8 eV. The larger ones among them had had about 50 to 65 starts on PET-MAD, where later ones have 112."], "first_starts_that_became_something_else_on_PET-MAD": {"SiH2N(CH3)2* + H*": 19}, "adsorption_energy_eV": {"reaction": "SiH3N(CH3)2(g) → SiH3N(CH3)2*", "rev-vdW-DF2": -1.49, "r²SCAN+rVV10": -1.75, "optB88-vdW": -1.49, "RPBE": -0.35, "range": "1.40 eV, 110% of their mean size (0.26 eV without RPBE)", "signs": "agree"}, "formation_energy_eV": {"reaction": "2 CH4(g) + NH3(g) + SiH4(g) → SiH3N(CH3)2* + 3 H2(g)", "rev-vdW-DF2": 0.13, "r²SCAN+rVV10": 0.11, "optB88-vdW": 0.09, "RPBE": 1.78, "range": "1.69 eV, 320% of their mean size (0.04 eV without RPBE)", "signs": "agree"}, "desorption": {"about": "Whole, by detailed balance with an ideal gas, assuming that every collision sticks with no barrier, on 15 sites a nm². It may react sooner. The adsorbate's atoms vibrate harmonically on a rigid slab, with imaginary modes and those under 50 cm⁻¹ raised to that, which understates the entropy of what is loosely bound.", "°C": [200, 300, 400], "rev-vdW-DF2_zero_point_change_on_adsorbing_eV": 0.06, "free_energy_of_adsorption_at_10_Pa_eV": {"rev-vdW-DF2": [-0.1, 0.17, 0.44], "r²SCAN+rVV10": [-0.36, -0.08, 0.19], "optB88-vdW": [-0.1, 0.18, 0.45]}, "log10_rate_constant_per_s": {"rev-vdW-DF2": [2.9, 5.5, 7.2], "r²SCAN+rVV10": [0.1, 3.2, 5.3], "optB88-vdW": [2.9, 5.5, 7.2], "range": [2.8, 2.3, 1.9]}, "unbound_at_this_structure_or_too_weakly_bound_for_a_rate_in": ["RPBE"]}, "in_rev-vdW-DF2": {"bonded": "N to 1 Si", "bonds_to_the_slab_Å": {"N5–Si(s)": [1.99]}, "own_bonds_Å": {"C1–N5": 1.5, "N5–C6": 1.5, "N5–Si10": 1.84, "Si10–H11": 1.5, "Si10–H12": 1.49, "Si10–H13": 1.48}, "bader_charge_e": -0.02, "bader_charges_e": {"C1": 0.25, "N5": -1.52, "C6": 0.26, "Si10": 2.69}, "work_function_eV": {"clean": 4.95, "with_it": 4.07}, "largest_move_of_a_slab_atom_Å": 0.12, "wavenumbers_cm-1": "47 57 72 143 207 220 240 250 272 283 337 431 582 622 668 846 857 876 926 988 1076 1093 1156 1204 1383 1409 1421 1423 1439 1443 2128 2159 2201 2926 2928 3001 3010 3011 3026", "poses_and_their_eV_above_it_on_the_structures_mesh": [["N to 1 Si", 0.0], ["N to 1 Si", 0.02]], "structure_Å": "C1 0.00 0.00 2.50; H2 0.34 0.97 2.11; H3 0.63 -0.79 2.06; H4 0.08 -0.02 3.60; N5 -1.43 -0.22 2.09; C6 -2.30 0.82 2.73; H7 -1.97 1.82 2.40; H8 -3.34 0.67 2.40; H9 -2.23 0.74 3.82; Si10 -1.92 -1.89 2.69; H11 -1.51 -1.84 4.13; H12 -1.16 -2.92 1.94; H13 -3.40 -1.99 2.60; Si(s) -1.61 -0.09 0.11"}, "doubts": ["Some of these results are doubtful; see the notes after them."], "notes_on_the_results": {"doubts": ["It has a pose 0.61 eV lower in rev-vdW-DF2 that counts as broken, though its Si–H distance is only 2.02 Å, so its energy depends on where a bond is taken to end.", "In DFT 1 of its 5 starts didn't stay whole, and the lowest of those became SiH2N(CH3)2* + H*, so this minimum may be a high and short-lived one, whose energy is no guide to how strongly the face binds it."]}, "run_times": ["a search for a fragment's poses with the learned potential PET-MAD (109 atoms): 1,099 s on 16 vCPUs (AMD EPYC).", "relaxations with a learned potential, and not DFT (109 atoms): 29 s on one shared H100.", "rev-vdW-DF2 relaxation of a slab, 6 runs (96 to 109 atoms): 55 to 432 s each on 16 vCPUs (AMD EPYC).", "rev-vdW-DF2 single point on a slab, with a search for lower electronic states, 3 runs (96 to 109 atoms): 29 to 266 s each on 16 vCPUs (AMD EPYC).", "r²SCAN+rVV10 single point on a slab, with a search for lower electronic states, 2 runs (96 to 109 atoms): 116 to 175 s each on 16 vCPUs (AMD EPYC).", "optB88-vdW single point on a slab, with a search for lower electronic states, 2 runs (96 to 109 atoms): 31 to 73 s each on 16 vCPUs (AMD EPYC).", "RPBE single point on a slab, with a search for lower electronic states, 2 runs (96 to 109 atoms): 21 to 50 s each on 16 vCPUs (AMD EPYC, Intel Xeon).", "rev-vdW-DF2 force constants of an adsorbate by finite differences in the DFT code, 3 runs (109 atoms): 494 to 617 s each on 16 vCPUs (AMD EPYC)."]}